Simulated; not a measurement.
{"formula": "Y3InSe2", "space_group": "Immm", "property": "band gap", "method": {"name": "HSE06, without phonons or spin–orbit coupling, but for the values that name the coupling", "program": "dft", "known_error": "In our tests HSE06 closed several narrow gaps, of up to 0.3 eV, and an optical one of 0.75 eV. A zero can also be false where the real crystal has a lower symmetry."}, "notes": ["The calculation keeps the crystal's symmetry, so it could miss a gap that needs orbitals or charges to order, or atoms to pair."], "structure": {"cell": {"a": 4.02, "b": 5.93, "c": 12.911}, "sites": [["Y", "2a", 0, 0, 0], ["Y", "4i", 0, 0, 0.3251], ["In", "2d", 0.5, 0, 0.5], ["Se", "4j", 0.5, 0, 0.1658]], "relaxed_in": "r²SCAN+rVV10", "starting_structure": "a calculated one from the Alexandria database"}, "values": {"band_gap_eV": 0.0, "band_gap_with_spin_orbit_eV": 0.0}, "ground_state": {"method": "r²SCAN+rVV10", "program": "dft", "energy_above_hull_meV_per_atom": 12, "band_gap_eV": 0.0, "magnetic_order": "none"}, "notes_on_the_results": {"notes": ["When HSE06 is made self-consistent with spin–orbit coupling, there is still no gap."]}, "run_times": {"this_property": ["HSE06 single point with band energies (6 atoms, 135 k-points, bands at 11 k-points): 25 s on 16 vCPUs (AMD EPYC).", "r²SCAN+SOC single point with band energies (6 atoms, 200 k-points, with a search for the band edges over many further k-points): 41 s on 16 vCPUs (AMD EPYC).", "HSE06+SOC single point with band energies (6 atoms, 135 k-points, bands at 4 k-points): 2.5 min on 16 vCPUs (AMD EPYC).", "r²SCAN single point, 2 runs (6 atoms): 5 s (64 k-points) and 14 s (576 k-points) on 4 vCPUs (AMD EPYC).", "r²SCAN single point with band energies (6 atoms, 320 k-points, bands at 249 k-points): 9 s on 16 vCPUs (AMD EPYC).", "Together these used 62 vCPU-minutes."]}}